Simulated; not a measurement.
{"material": "amorphous AlYO₃ on Si", "family": "amorphous insulators on silicon, germanium and other cubic channels", "design": {"channel": "Si", "host": "Y", "guest": "Al", "share": 0.5, "nitrogen": 0}, "what": "one periodic stack of amorphous AlYO₃ and Si(001), with two interfaces", "formula": "Al24Y24O88Si88", "method": "A stack is periodic, with two abrupt interfaces on Si(001), and has no native oxide, interlayer, hydrogen or fixed charge. The insulator has just enough extra anions to take the electrons of the faces' cut bonds. The insulator was melted and quenched between the faces by the learned potential PET-MAD, with every mass set to 25 u, under restraints that keep the channel whole, its back bonds free of anions, the anions apart and the film unpolarised. Then r²SCAN relaxed it for up to about eight steps at one k-point, with the channel's inner planes held, and lined up the two sides by the potentials at their atoms. The insulator's edges are medians over 6 cells of the glass alone, which PET-MAD quenched and r²SCAN relaxed. They are from PBE0 with 1/ε∞ of exact exchange, in one snapshot of PET-MAD's zero-point and 300 K vibrations. The channel's edges are HSE06's at r²SCAN's lattice, with the valence edge raised as spin–orbit coupling raises r²SCAN's. The code is our DFT code, but for the channel's lattice and spin–orbit shift and the glass's ε∞, which are VASP's.", "check_against_measurements": {"summary": "This method failed its check, against internal photoemission from one group on 12 channels and photoemission from seven groups on silicon. Between channels, a change in the insulator's conduction edge over the channel's valence edge was 0.68 eV off (root mean square), where 0.5 was allowed and predicting no change gives 0.70. A change of insulator was 0.69 eV off for electrons, against 0.64, and 0.87 for holes, against 0.92. Without silica, both were about twice as far off as predicting no change. Against internal photoemission, the conduction edges of insulators other than silica lay 0.5 eV too low on silicon, on average, and 0.5 eV too high on germanium. Barriers for holes were 0.7 eV too high on average, and Al₂O₃'s and HfO₂'s on silicon 0.9 to 2.3 eV too high. Nine of the alloy channels weren't compared, SiGe among them. The channel's gap, which the barrier for electrons subtracts, is unchecked, as are the density, the permittivity and the bonds.", "properties": {}}, "caveats": ["The potential feels no long-range field, and it sets where the ions near the interface end up, and so the interface's dipole. Melting eight pairs again in r²SCAN moved their mean barriers by up to 0.7 eV, and the standard errors leave that out.", "A stack has a gap if r²SCAN gives it over 0.3 eV at its one k-point. The others are averaged in, and the mean is unsound if they are the majority.", "By our own rule, a cell is partly crystallised if its cations' strongest Bragg peak is over half a perfect crystal's. Glassy ones have 0.15 to 0.4 of it, and some lie between.", "The hybrid's gaps of these glasses can miss those of real films by about 2 eV either way. Silica's is 9.9 eV against a measured 8.9 (Afanas'ev and Stesmans, 2000)."], "against_photoemission": "This very pair wasn't compared. In the check's Al₂O₃ on Si, the insulator's conduction edge over the channel's valence edge is 1.37 eV below the median of 4 series of measurements (whose values span 0.6 eV), and the barrier for holes is 1.87 eV above the median of 6 series of measurements (whose values span 1.0 eV). In the check's Al₂Hf₂O₇ on Si, the insulator's conduction edge over the channel's valence edge is 0.76 eV below one group's measured value, and the barrier for holes is 1.77 eV above one group's measured value. In the check's AlLaO₃ on Si, the insulator's conduction edge over the channel's valence edge is within 0.1 eV of one group's measured value, and the barrier for holes is 0.36 eV above what follows from that group's gap of the insulator. In the check's Y₂O₃ on Si, the insulator's conduction edge over the channel's valence edge is 0.13 eV below the median of 2 series of measurements (whose values span 0.4 eV), and the barrier for holes is 0.14 eV below the median of 2 series of measurements (whose values span 0.8 eV). This design may miss by another amount.", "this_stack": {"electron_barrier_ev": 1.854, "hole_barrier_ev": 3.447, "r2scan_gap_at_one_k_point_ev": 1.251}, "mean_of_all_stacks": {"electron_barrier_ev": 1.687, "hole_barrier_ev": 3.614, "percent_with_a_gap": 100.0}, "partly_crystallised": false, "strongest_bragg_peak_of_the_cations": 0.168, "mean_atom_of_the_channel_faces": {"bonds_to_insulator_anions": 2.0, "bonds_to_insulator_cations": 0.0, "bonds_along_the_face": 0.0, "share_with_under_four_bonds": 0.0}, "largest_force_left_ev_angstrom": 0.081, "quench_ps": 13.8, "structure_from_learned_potential": {"lattice_angstrom": [[10.88, 0.0, 0.0], [0.0, 10.88, 0.0], [0.0, 0.0, 30.928]], "sites_fractional": [["Si", 0.0239, 0.0141, 0.4376], ["Si", 0.2368, 0.2249, 0.4331], ["Si", 0.0145, 0.4982, 0.4463], ["Si", 0.2129, 0.7135, 0.4393], ["Si", 0.5268, 0.0018, 0.4427], ["Si", 0.7214, 0.2268, 0.4393], ["Si", 0.5107, 0.518, 0.4396], ["Si", 0.7248, 0.7273, 0.4439], ["Si", 0.1218, 0.3718, 0.3959], ["Si", 0.3827, 0.11, 0.3964], ["Si", 0.1187, 0.8635, 0.3948], ["Si", 0.3687, 0.6227, 0.3963], ["Si", 0.6202, 0.3737, 0.3965], ["Si", 0.8711, 0.1217, 0.398], ["Si", 0.6295, 0.8678, 0.3958], ["Si", 0.8724, 0.615, 0.4023], ["Si", 0.9957, 0.2472, 0.3525], ["Si", 0.249, 0.9935, 0.3523], ["Si", 0.9894, 0.7417, 0.353], ["Si", 0.247, 0.4973, 0.3519], ["Si", 0.4971, 0.2472, 0.3523], ["Si", 0.7505, 0.997, 0.3523], ["Si", 0.4962, 0.7496, 0.3524], ["Si", 0.7498, 0.4977, 0.3535], ["Si", 0.125, 0.125, 0.3078], ["Si", 0.375, 0.375, 0.3078], ["Si", 0.125, 0.625, 0.3078], ["Si", 0.375, 0.875, 0.3078], ["Si", 0.625, 0.125, 0.3078], ["Si", 0.875, 0.375, 0.3078], ["Si", 0.625, 0.625, 0.3078], ["Si", 0.875, 0.875, 0.3078], ["Si", 0.0, 0.0, 0.2638], ["Si", 0.25, 0.25, 0.2638], ["Si", 0.0, 0.5, 0.2638], ["Si", 0.25, 0.75, 0.2638], ["Si", 0.5, 0.0, 0.2638], ["Si", 0.75, 0.25, 0.2638], ["Si", 0.5, 0.5, 0.2638], ["Si", 0.75, 0.75, 0.2638], ["Si", 0.125, 0.375, 0.2199], ["Si", 0.375, 0.125, 0.2199], ["Si", 0.125, 0.875, 0.2199], ["Si", 0.375, 0.625, 0.2199], ["Si", 0.625, 0.375, 0.2199], ["Si", 0.875, 0.125, 0.2199], ["Si", 0.625, 0.875, 0.2199], ["Si", 0.875, 0.625, 0.2199], ["Si", 0.0, 0.25, 0.1759], ["Si", 0.25, 0.0, 0.1759], ["Si", 0.0, 0.75, 0.1759], ["Si", 0.25, 0.5, 0.1759], ["Si", 0.5, 0.25, 0.1759], ["Si", 0.75, 0.0, 0.1759], ["Si", 0.5, 0.75, 0.1759], ["Si", 0.75, 0.5, 0.1759], ["Si", 0.125, 0.125, 0.1319], ["Si", 0.375, 0.375, 0.1319], ["Si", 0.125, 0.625, 0.1319], ["Si", 0.375, 0.875, 0.1319], ["Si", 0.625, 0.125, 0.1319], ["Si", 0.875, 0.375, 0.1319], ["Si", 0.625, 0.625, 0.1319], ["Si", 0.875, 0.875, 0.1319], ["Si", 0.9991, 0.001, 0.0833], ["Si", 0.253, 0.2505, 0.09], ["Si", 0.9986, 0.4986, 0.0885], ["Si", 0.248, 0.7575, 0.0868], ["Si", 0.5002, 0.0046, 0.0852], ["Si", 0.7536, 0.2524, 0.0861], ["Si", 0.5008, 0.4988, 0.0876], ["Si", 0.7511, 0.7551, 0.0874], ["Si", 0.1339, 0.3765, 0.0476], ["Si", 0.3807, 0.1463, 0.0422], ["Si", 0.1325, 0.8822, 0.0367], ["Si", 0.3806, 0.6336, 0.0461], ["Si", 0.6338, 0.3837, 0.0421], ["Si", 0.8845, 0.1413, 0.0376], ["Si", 0.6382, 0.8878, 0.0408], ["Si", 0.8816, 0.6317, 0.045], ["Si", 0.0402, 0.2507, 0.9957], ["Si", 0.2475, 0.0388, 0.9971], ["Si", 0.025, 0.7238, 0.9975], ["Si", 0.2428, 0.5176, 0.0055], ["Si", 0.525, 0.2546, 0.9945], ["Si", 0.7356, 0.0453, 0.9933], ["Si", 0.5252, 0.7386, 0.0031], ["Si", 0.7366, 0.5348, 0.9998], ["O", 0.2374, 0.7767, 0.4862], ["O", 0.3555, 0.762, 0.8768], ["Al", 0.5229, 0.5024, 0.8117], ["Y", 0.0051, 0.3045, 0.7387], ["O", 0.5164, 0.5683, 0.9012], ["O", 0.7406, 0.7753, 0.4926], ["O", 0.4919, 0.9399, 0.4891], ["O", 0.7671, 0.2779, 0.4855], ["Y", 0.1759, 0.6102, 0.5518], ["O", 0.5008, 0.0786, 0.8612], ["O", 0.1706, 0.578, 0.8922], ["Y", 0.9956, 0.882, 0.8356], ["O", 0.9325, 0.6129, 0.7837], ["O", 0.4633, 0.3402, 0.6091], ["O", 0.032, 0.1976, 0.5198], ["O", 0.6153, 0.5419, 0.6604], ["O", 0.3824, 0.1953, 0.7984], ["O", 0.7865, 0.0568, 0.5368], ["O", 0.3665, 0.958, 0.7909], ["Y", 0.3473, 0.7358, 0.8015], ["Al", 0.8294, 0.5904, 0.8286], ["O", 0.054, 0.3267, 0.813], ["Al", 0.3782, 0.81, 0.7014], ["O", 0.9819, 0.8924, 0.7599], ["Al", 0.9936, 0.4769, 0.6216], ["O", 0.8555, 0.5511, 0.6165], ["O", 0.1222, 0.8818, 0.8928], ["Y", 0.1095, 0.0092, 0.7068], ["O", 0.8108, 0.9793, 0.8567], ["O", 0.2956, 0.4689, 0.5722], ["O", 0.0087, 0.3349, 0.9551], ["O", 0.5978, 0.1168, 0.987], ["Y", 0.4235, 0.3497, 0.5369], ["Y", 0.5194, 0.9969, 0.9273], ["O", 0.6095, 0.8896, 0.8043], ["O", 0.786, 0.4871, 0.9529], ["O", 0.9629, 0.7224, 0.9507], ["O", 0.9321, 0.5197, 0.8642], ["O", 0.2042, 0.1429, 0.6522], ["O", 0.8328, 0.2816, 0.568], ["O", 0.7588, 0.0054, 0.6708], ["O", 0.4699, 0.7959, 0.958], ["O", 0.1479, 0.7339, 0.8252], ["O", 0.1025, 0.8216, 0.5606], ["Y", 0.1619, 0.5779, 0.6973], ["Al", 0.8229, 0.1068, 0.8918], ["O", 0.0546, 0.4013, 0.5761], ["O", 0.6335, 0.1152, 0.7756], ["Al", 0.1502, 0.889, 0.5113], ["O", 0.2851, 0.7151, 0.7322], ["O", 0.5097, 0.3587, 0.8527], ["Al", 0.3783, 0.813, 0.5987], ["O", 0.305, 0.4599, 0.6703], ["Y", 0.5645, 0.735, 0.5261], ["Y", 0.6142, 0.8925, 0.6502], ["Y", 0.6489, 0.3914, 0.7051], ["O", 0.6939, 0.4956, 0.8304], ["Al", 0.7234, 0.2034, 0.5345], ["Y", 0.4379, 0.0448, 0.5497], ["O", 0.896, 0.1505, 0.7909], ["Y", 0.6572, 0.4116, 0.9023], ["O", 0.5986, 0.8385, 0.8915], ["Al", 0.2636, 0.087, 0.7898], ["O", 0.0024, 0.045, 0.5861], ["O", 0.7473, 0.2417, 0.8754], ["O", 0.5356, 0.4055, 0.7652], ["O", 0.2396, 0.0173, 0.5192], ["Al", 0.4898, 0.724, 0.9059], ["Al", 0.6166, 0.7783, 0.7611], ["Y", 0.9911, 0.5255, 0.9298], ["Al", 0.1933, 0.1718, 0.5205], ["O", 0.302, 0.4552, 0.9641], ["O", 0.9751, 0.4456, 0.4931], ["Al", 0.9167, 0.7388, 0.7474], ["O", 0.0405, 0.3901, 0.6662], ["O", 0.9809, 0.6835, 0.6997], ["Y", 0.1727, 0.0825, 0.9025], ["Al", 0.7041, 0.6022, 0.6178], ["O", 0.7662, 0.7971, 0.7422], ["Al", 0.7054, 0.8598, 0.8504], ["O", 0.5988, 0.596, 0.5744], ["O", 0.7615, 0.0372, 0.9408], ["O", 0.8085, 0.3537, 0.7446], ["O", 0.692, 0.2561, 0.651], ["O", 0.0092, 0.9613, 0.4896], ["O", 0.1228, 0.6013, 0.4588], ["Al", 0.3299, 0.0477, 0.6488], ["Y", 0.719, 0.2809, 0.8035], ["O", 0.3539, 0.6984, 0.5624], ["Y", 0.4375, 0.5408, 0.6227], ["O", 0.3522, 0.5292, 0.8214], ["O", 0.5388, 0.6586, 0.7874], ["Al", 0.9426, 0.0607, 0.5336], ["O", 0.3223, 0.0159, 0.9509], ["O", 0.1626, 0.4508, 0.7499], ["O", 0.5325, 0.8353, 0.7165], ["O", 0.6279, 0.6357, 0.9889], ["O", 0.0951, 0.6103, 0.6201], ["O", 0.2903, 0.2077, 0.5641], ["Y", 0.1029, 0.5204, 0.8184], ["Al", 0.0136, 0.1812, 0.8285], ["Y", 0.2231, 0.3253, 0.6218], ["O", 0.1379, 0.0666, 0.8263], ["O", 0.7404, 0.76, 0.6265], ["O", 0.2767, 0.2643, 0.4827], ["O", 0.4068, 0.7487, 0.6489], ["O", 0.1923, 0.1623, 0.7457], ["O", 0.0703, 0.8929, 0.6505], ["Al", 0.5334, 0.2319, 0.6428], ["O", 0.5196, 0.8752, 0.5798], ["Al", 0.4239, 0.2227, 0.8527], ["O", 0.5193, 0.3067, 0.9454], ["Y", 0.9408, 0.7449, 0.6365], ["Y", 0.8035, 0.0216, 0.743], ["Al", 0.1953, 0.7396, 0.8817], ["Y", 0.3494, 0.3343, 0.7421], ["Y", 0.8564, 0.1527, 0.6363], ["O", 0.287, 0.948, 0.603], ["O", 0.8145, 0.7477, 0.8403], ["O", 0.6052, 0.6321, 0.4534], ["O", 0.4566, 0.4788, 0.4854], ["Al", 0.1196, 0.9427, 0.6004], ["O", 0.3119, 0.9539, 0.6936], ["O", 0.5629, 0.1988, 0.5407], ["O", 0.1334, 0.1333, 0.9776], ["Y", 0.3443, 0.4526, 0.8969], ["O", 0.1281, 0.6095, 0.9898], ["O", 0.1313, 0.1185, 0.4435], ["O", 0.477, 0.2695, 0.6945], ["Al", 0.9562, 0.3377, 0.5359], ["O", 0.9504, 0.1325, 0.7002], ["O", 0.2938, 0.244, 0.8845], ["O", 0.9822, 0.1364, 0.8834], ["O", 0.6197, 0.1191, 0.45], ["Al", 0.5164, 0.0289, 0.8032], ["O", 0.4819, 0.078, 0.6316]]}, "structure_after_r2scan": {"lattice_angstrom": [[10.88, 0.0, 0.0], [0.0, 10.88, 0.0], [0.0, 0.0, 30.928]], "sites_fractional": [["Si", 0.0247, 0.0151, 0.4375], ["Si", 0.2371, 0.2249, 0.4333], ["Si", 0.0152, 0.4987, 0.4452], ["Si", 0.2125, 0.7147, 0.4389], ["Si", 0.5268, 0.0032, 0.4425], ["Si", 0.7224, 0.226, 0.4397], ["Si", 0.5089, 0.5183, 0.4397], ["Si", 0.7236, 0.7272, 0.444], ["Si", 0.1228, 0.3715, 0.3958], ["Si", 0.3828, 0.1107, 0.3967], ["Si", 0.1181, 0.8638, 0.3946], ["Si", 0.3682, 0.623, 0.3964], ["Si", 0.6201, 0.3733, 0.3973], ["Si", 0.8713, 0.1217, 0.3981], ["Si", 0.6291, 0.8679, 0.3961], ["Si", 0.8716, 0.6146, 0.4026], ["Si", 0.9963, 0.247, 0.3524], ["Si", 0.2491, 0.9943, 0.3522], ["Si", 0.9889, 0.741, 0.3527], ["Si", 0.2469, 0.4976, 0.3516], ["Si", 0.4975, 0.2471, 0.3523], ["Si", 0.75, 0.9969, 0.3522], ["Si", 0.4964, 0.7494, 0.3523], ["Si", 0.7489, 0.4972, 0.3535], ["Si", 0.125, 0.125, 0.3078], ["Si", 0.375, 0.375, 0.3078], ["Si", 0.125, 0.625, 0.3078], ["Si", 0.375, 0.875, 0.3078], ["Si", 0.625, 0.125, 0.3078], ["Si", 0.875, 0.375, 0.3078], ["Si", 0.625, 0.625, 0.3078], ["Si", 0.875, 0.875, 0.3078], ["Si", 0.0, 0.0, 0.2638], ["Si", 0.25, 0.25, 0.2638], ["Si", 0.0, 0.5, 0.2638], ["Si", 0.25, 0.75, 0.2638], ["Si", 0.5, 0.0, 0.2638], ["Si", 0.75, 0.25, 0.2638], ["Si", 0.5, 0.5, 0.2638], ["Si", 0.75, 0.75, 0.2638], ["Si", 0.125, 0.375, 0.2199], ["Si", 0.375, 0.125, 0.2199], ["Si", 0.125, 0.875, 0.2199], ["Si", 0.375, 0.625, 0.2199], ["Si", 0.625, 0.375, 0.2199], ["Si", 0.875, 0.125, 0.2199], ["Si", 0.625, 0.875, 0.2199], ["Si", 0.875, 0.625, 0.2199], ["Si", 0.0, 0.25, 0.1759], ["Si", 0.25, 0.0, 0.1759], ["Si", 0.0, 0.75, 0.1759], ["Si", 0.25, 0.5, 0.1759], ["Si", 0.5, 0.25, 0.1759], ["Si", 0.75, 0.0, 0.1759], ["Si", 0.5, 0.75, 0.1759], ["Si", 0.75, 0.5, 0.1759], ["Si", 0.125, 0.125, 0.1319], ["Si", 0.375, 0.375, 0.1319], ["Si", 0.125, 0.625, 0.1319], ["Si", 0.375, 0.875, 0.1319], ["Si", 0.625, 0.125, 0.1319], ["Si", 0.875, 0.375, 0.1319], ["Si", 0.625, 0.625, 0.1319], ["Si", 0.875, 0.875, 0.1319], ["Si", 0.9998, 0.0005, 0.0837], ["Si", 0.2526, 0.2501, 0.0902], ["Si", 0.9988, 0.4981, 0.0888], ["Si", 0.2483, 0.7565, 0.0869], ["Si", 0.5007, 0.0045, 0.0853], ["Si", 0.7534, 0.252, 0.0863], ["Si", 0.5007, 0.4988, 0.0879], ["Si", 0.7511, 0.7543, 0.0874], ["Si", 0.1335, 0.3761, 0.048], ["Si", 0.3813, 0.1461, 0.0424], ["Si", 0.1325, 0.8815, 0.0369], ["Si", 0.3806, 0.6326, 0.0462], ["Si", 0.6331, 0.383, 0.0425], ["Si", 0.8846, 0.1405, 0.0381], ["Si", 0.6376, 0.8875, 0.0406], ["Si", 0.8814, 0.6302, 0.0454], ["Si", 0.0396, 0.2503, 0.9964], ["Si", 0.2471, 0.0388, 0.998], ["Si", 0.0249, 0.722, 0.9982], ["Si", 0.2428, 0.5161, 0.0058], ["Si", 0.525, 0.2536, 0.995], ["Si", 0.7352, 0.0441, 0.9941], ["Si", 0.5254, 0.7375, 0.0036], ["Si", 0.7363, 0.5334, 0.0004], ["O", 0.2369, 0.7774, 0.486], ["O", 0.3554, 0.7589, 0.8769], ["Al", 0.5215, 0.5, 0.8114], ["Y", 0.0035, 0.3024, 0.7389], ["O", 0.5152, 0.5655, 0.9019], ["O", 0.7378, 0.773, 0.4932], ["O", 0.49, 0.942, 0.489], ["O", 0.768, 0.2772, 0.4861], ["Y", 0.1734, 0.6076, 0.5523], ["O", 0.4989, 0.0763, 0.8614], ["O", 0.1692, 0.5766, 0.892], ["Y", 0.9951, 0.8825, 0.8358], ["O", 0.9304, 0.6111, 0.7837], ["O", 0.4607, 0.3402, 0.6097], ["O", 0.0312, 0.1981, 0.5202], ["O", 0.6126, 0.5399, 0.6608], ["O", 0.381, 0.1941, 0.7986], ["O", 0.7858, 0.0577, 0.5381], ["O", 0.3646, 0.9566, 0.791], ["Y", 0.3469, 0.7334, 0.8014], ["Al", 0.8273, 0.5887, 0.8287], ["O", 0.0517, 0.3253, 0.8133], ["Al", 0.3761, 0.8082, 0.7017], ["O", 0.9797, 0.8907, 0.7606], ["Al", 0.991, 0.4747, 0.6211], ["O", 0.8529, 0.549, 0.617], ["O", 0.1219, 0.8802, 0.8926], ["Y", 0.1076, 0.0077, 0.7068], ["O", 0.8088, 0.9777, 0.857], ["O", 0.2948, 0.4685, 0.573], ["O", 0.0087, 0.3334, 0.9553], ["O", 0.5982, 0.1163, 0.9872], ["Y", 0.4228, 0.3503, 0.5372], ["Y", 0.5167, 0.9939, 0.9277], ["O", 0.607, 0.887, 0.805], ["O", 0.7849, 0.485, 0.9535], ["O", 0.962, 0.7196, 0.9513], ["O", 0.9302, 0.5187, 0.8643], ["O", 0.203, 0.1421, 0.6524], ["O", 0.8331, 0.2829, 0.5683], ["O", 0.7569, 0.0024, 0.6705], ["O", 0.4681, 0.7927, 0.9583], ["O", 0.1479, 0.7328, 0.825], ["O", 0.1008, 0.8202, 0.5606], ["Y", 0.1593, 0.5765, 0.6971], ["Al", 0.8217, 0.1043, 0.8923], ["O", 0.0538, 0.4041, 0.575], ["O", 0.6323, 0.1119, 0.776], ["Al", 0.1491, 0.8885, 0.5114], ["O", 0.284, 0.7121, 0.7324], ["O", 0.5088, 0.3566, 0.8528], ["Al", 0.3767, 0.8115, 0.5987], ["O", 0.3032, 0.4584, 0.671], ["Y", 0.5621, 0.7319, 0.5259], ["Y", 0.6116, 0.8893, 0.6505], ["Y", 0.6473, 0.3885, 0.705], ["O", 0.6925, 0.4927, 0.8307], ["Al", 0.7226, 0.2041, 0.535], ["Y", 0.437, 0.0446, 0.5499], ["O", 0.895, 0.1487, 0.7912], ["Y", 0.6569, 0.4089, 0.9027], ["O", 0.5982, 0.8364, 0.8922], ["Al", 0.2623, 0.0862, 0.7898], ["O", 0.002, 0.0448, 0.586], ["O", 0.7459, 0.239, 0.8758], ["O", 0.5348, 0.4018, 0.7654], ["O", 0.2375, 0.0171, 0.5201], ["Al", 0.4894, 0.7214, 0.9061], ["Al", 0.6151, 0.7768, 0.7615], ["Y", 0.9897, 0.5243, 0.93], ["Al", 0.1925, 0.1718, 0.5204], ["O", 0.3, 0.4532, 0.9641], ["O", 0.9756, 0.446, 0.4922], ["Al", 0.9147, 0.7381, 0.7478], ["O", 0.0391, 0.3871, 0.6654], ["O", 0.9801, 0.6843, 0.7001], ["Y", 0.1715, 0.0814, 0.903], ["Al", 0.7017, 0.6, 0.6182], ["O", 0.7641, 0.7954, 0.7424], ["Al", 0.7041, 0.858, 0.8508], ["O", 0.5961, 0.5955, 0.575], ["O", 0.764, 0.0357, 0.9418], ["O", 0.8064, 0.3502, 0.7448], ["O", 0.6899, 0.2527, 0.6508], ["O", 0.0081, 0.9617, 0.4895], ["O", 0.1224, 0.6024, 0.4581], ["Al", 0.3279, 0.0462, 0.6489], ["Y", 0.7171, 0.2783, 0.8038], ["O", 0.3505, 0.6963, 0.563], ["Y", 0.4352, 0.5403, 0.6232], ["O", 0.3522, 0.5277, 0.8212], ["O", 0.5387, 0.6558, 0.7876], ["Al", 0.9417, 0.0619, 0.5338], ["O", 0.3199, 0.0138, 0.9515], ["O", 0.1596, 0.4495, 0.7498], ["O", 0.5298, 0.8335, 0.7173], ["O", 0.6286, 0.6352, 0.9893], ["O", 0.0924, 0.6085, 0.6208], ["O", 0.2893, 0.2078, 0.5642], ["Y", 0.1003, 0.5193, 0.8182], ["Al", 0.0122, 0.1794, 0.8287], ["Y", 0.2226, 0.3246, 0.6218], ["O", 0.1368, 0.0653, 0.8265], ["O", 0.7384, 0.7573, 0.6274], ["O", 0.2773, 0.2647, 0.4829], ["O", 0.4057, 0.7481, 0.6491], ["O", 0.1893, 0.1606, 0.746], ["O", 0.0666, 0.8928, 0.6503], ["Al", 0.531, 0.2306, 0.6426], ["O", 0.5176, 0.8733, 0.5798], ["Al", 0.4227, 0.2207, 0.8528], ["O", 0.5193, 0.3054, 0.9458], ["Y", 0.9383, 0.7433, 0.6366], ["Y", 0.8024, 0.0209, 0.7428], ["Al", 0.1949, 0.7379, 0.8813], ["Y", 0.3475, 0.335, 0.7415], ["Y", 0.8547, 0.1498, 0.6364], ["O", 0.2849, 0.946, 0.6035], ["O", 0.8127, 0.7458, 0.8404], ["O", 0.603, 0.6332, 0.4528], ["O", 0.4565, 0.482, 0.4863], ["Al", 0.1178, 0.9412, 0.6002], ["O", 0.3094, 0.9518, 0.6936], ["O", 0.5622, 0.1994, 0.5418], ["O", 0.1333, 0.133, 0.9787], ["Y", 0.343, 0.4514, 0.897], ["O", 0.1285, 0.6087, 0.9903], ["O", 0.1316, 0.1194, 0.4445], ["O", 0.4752, 0.2673, 0.6945], ["Al", 0.9548, 0.3388, 0.5351], ["O", 0.9477, 0.1303, 0.7005], ["O", 0.2932, 0.2417, 0.885], ["O", 0.9809, 0.1332, 0.8835], ["O", 0.6215, 0.1184, 0.451], ["Al", 0.5143, 0.0262, 0.8034], ["O", 0.4792, 0.0774, 0.6312]]}, "definitions": "The barrier for holes is the channel's valence edge less the insulator's, and that for electrons is the insulator's conduction edge less the channel's. By our own rule, the glass's valence edge passes over one filled level for every 20 anions, which in oxides usually puts it 0.2 to 0.7 eV under the highest, and with nitrogen can put it further. Its conduction edge passes over up to as many empty levels that are spread over fewer than ten atoms.", "run_times": ["r²SCAN and HSE06 on the channel's crystal in our DFT code (8 atoms): 26 s on 16 vCPUs (Intel Xeon).", "melt, quench and vibrations of the glass with PET-MAD, 6 runs (110 atoms): 1,494 to 2,301 s each on 4 vCPUs (AMD EPYC).", "r²SCAN relaxation of the glass in our DFT code, 6 runs (110 atoms): 90 to 662 s each on 16 vCPUs (AMD EPYC, Intel Xeon).", "levels of the glass in our DFT code, once with HSE06 and twice with dielectric-dependent PBE0, 6 runs (110 atoms): 173 to 328 s each on 16 vCPUs (AMD EPYC, Intel Xeon).", "melt and quench of the insulator on the channel with PET-MAD, 10 runs (224 atoms): 811 to 1,149 s each on 16 vCPUs (AMD EPYC, Intel Xeon).", "r²SCAN relaxation of the stack in our DFT code, 10 runs (224 atoms): 106 to 423 s each on 16 vCPUs (AMD EPYC, Intel Xeon)."]}